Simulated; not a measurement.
{"formula": "La2IrAgGe4", "space_group": "Amm2", "property": "plasma frequency and Fermi velocity", "method": {"name": "r²SCAN", "program": "The DFT code and BoltzTraP2 26.3.1", "known_error": "In our tests on 28 metals, its plasma frequencies missed the measured ones by 13% in the median and were mostly too high, most of all in the magnets Fe and FeSn, at 1.7 and 2.6 times the measured."}, "notes": ["BoltzTraP2 interpolated the bands from 216 irreducible k-points. The sums over the Fermi surface are at 300 K, without spin–orbit coupling. The plasma frequency is Drude's, unscreened. All electrons are taken to have one mean free path λ, which isn't calculated. Correlations that make electrons heavier are left out."], "structure": {"cell": {"a": 4.433, "b": 4.453, "c": 17.509}, "sites": [["La", "2a", 0, 0, 0], ["La", "2b", 0.5, 0, 0.2188], ["Ir", "2a", 0, 0, 0.7934], ["Ag", "2b", 0.5, 0, 0.441], ["Ge", "2a", 0, 0, 0.3581], ["Ge", "2a", 0, 0, 0.6552], ["Ge", "2b", 0.5, 0, 0.5833], ["Ge", "2b", 0.5, 0, 0.8582]], "relaxed_in": "r²SCAN", "starting_structure": "a calculated one from the Open Quantum Materials Database"}, "values": {"plasma_frequency_eV": 3.46, "rms_fermi_velocity_1e5_m_per_s": 5.6, "resistivity_times_mean_free_path_1e-16_ohm_m2": 24.4, "lowest_plasma_frequency_eV": 2.21, "highest_plasma_frequency_eV": 4.04, "resistivity_times_mean_free_path_along_best_axis_1e-16_ohm_m2": 18.8, "resistivity_times_mean_free_path_along_worst_axis_1e-16_ohm_m2": 53.2}, "ground_state": {"method": "r²SCAN", "program": "dft", "energy_above_hull_meV_per_atom": 39, "magnetic_order": "none"}, "notes_on_the_results": {"notes": ["The plasma frequency is 4.04 eV along b, 3.82 along a and 2.21 along c, with a root mean square of 3.46. On their own k-mesh, these sums have 0.31 states per eV and atom at the Fermi level.", "The resistivity times λ is 18.8 × 10⁻¹⁶ Ω m² along b, 19.7 along a and 53.2 along c, with a harmonic mean of 24.4."]}, "run_times": {"this_property": ["r²SCAN single point with band energies (8 atoms, 280 k-points, bands at 88 k-points): 30 s on 4 vCPUs (AMD EPYC).", "r²SCAN single point with band energies, 2 runs (8 atoms, 280 k-points): 16 s (bands at 216 k-points) and 24 s (bands at 320 k-points) on 16 vCPUs (AMD EPYC).", "BoltzTraP2, band interpolation and Boltzmann transport, 2 runs (8 atoms, 6 bands): 5 s (88 irreducible k-points) and 6 s (216 irreducible k-points) on 4 vCPUs (AMD EPYC).", "Together these used 13 vCPU-minutes."]}}